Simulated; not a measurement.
{"formula": "CaHf(BO3)2", "space_group": "R-3", "property": "orbital make-up of the electronic states", "method": {"name": "r²SCAN, with Löwdin's projections of the states", "program": "our DFT code", "known_error": "In our tests on 61 crystals, our DFT code and VASP agreed within 0.05 eV on a centre and 1 point on a share nine times in ten, but another choice of orbitals often changes a share by 10 to 60% of itself, and typically moves a centre by 0.1 eV, or by 0.3 for an early metal's d and 0.7 for a metal's p."}, "notes": ["Our DFT code projects the states on free atoms' orbitals, made orthogonal by Löwdin's method, and our own script averages over energy, so counts and shares are approximate.", "A shell's centre is the mean energy of the middle 80% of its filled states, over all its element's atoms, and its marks are the means around their 10% and 90% points. Its count includes its share of the bonds, so a formally empty shell has one too.", "What a shell has below the lowest energy that is counted, as in the 2s bands of N, O and F, is left out, so its count can be short.", "Energies are from the valence-band top, and states are counted down to −12 eV. A shell may have gaps between its marks, so its centre is a mean and needn't be a level. Weight in a distant band can pull a mark far out, and the centre too.", "The shares of the highest filled and the lowest empty state are means over any states that are degenerate with them. Those within 0.3 eV can differ, since a flatter band nearby can outweigh that state.", "The rest of the states lies in shells that aren't named, such as most elements' outer s, or in no orbital, as between the atoms. Most metals' empty p shells aren't projected on, so their neighbours' counts and shares take in part of that weight.", "The empty d shell of Ca is projected on for the shares, and not for the counts.", "The d shell of Ca is wide enough to take in part of the neighbours' states, so its weight in the filled states can be too high.", "These states are calculated without spin–orbit coupling, which would split Hf 5d.", "The remaining notes are on the crystal's structure and ground state.", "The gap in r²SCAN is typically 20 to 30% too narrow, by our tests."], "values": {"filled_shells": {"Hf 5d": {"electrons_per_atom": 1.6, "centre_eV": -3.53, "lower_mark_eV": -5.9, "upper_mark_eV": -1.1}, "B 2p": {"electrons_per_atom": 1.0, "centre_eV": -4.28, "lower_mark_eV": -5.2, "upper_mark_eV": -2.7}, "O 2p": {"electrons_per_atom": 5.0, "centre_eV": -2.54, "lower_mark_eV": -5.5, "upper_mark_eV": -0.5}}, "shares_within_0.3_eV_of_the_valence_band_top_percent": {"O 2p": 96, "Hf 5d": 1, "Ca 3d": 1, "the rest": 2}, "shares_within_0.3_eV_of_the_conduction_band_bottom_percent": {"Hf 5d": 75, "O 2p": 8, "B 2p": 7, "Ca 3d": 5, "the rest": 4}, "shares_of_the_highest_filled_state_percent": {"O 2p": 98, "the rest": 2}, "shares_of_the_lowest_empty_state_percent": {"Hf 5d": 74, "B 2p": 9, "Ca 3d": 8, "O 2p": 6, "the rest": 3}}, "structure": {"cell": {"a": 4.924, "c": 16.055}, "sites": [["Ca", "3a", 0, 0, 0], ["Hf", "3b", 0, 0, 0.5], ["B", "6c", 0, 0, 0.243], ["O", "18f", 0.0381, 0.4064, 0.9102]], "relaxed_in": "r²SCAN", "starting_structure": "a calculated one, made by putting other elements into a structure from the Materials Project or the Crystallography Open Database and relaxing it with the learned potential PET-OMat"}, "ground_state": {"method": "r²SCAN", "program": "our DFT code", "energy_above_hull_meV_per_atom": 0, "magnetic_order": "none"}, "run_times": {"this_property": ["Our DFT code, r²SCAN single point with density of states, 2 runs (10 atoms, 6×6×6 k-mesh, 14×14×14 k-mesh for the density of states): 9 s each on 16 vCPUs (AMD EPYC).", "Of these, the runs added for the analysis of the shells (methods run: r²SCAN) used 2.4 vCPU-minutes.", "Of these, the runs added for the analysis of the band edges (methods run: r²SCAN) used 2.4 vCPU-minutes.", "A calculation may also rest on runs that weren't added for it."]}}